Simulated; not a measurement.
{"formula": "LaPdO3", "space_group": "R-3c", "property": "band gap", "method": {"name": "HSE06, without phonons or spin–orbit coupling", "program": "dft", "known_error": "In our tests HSE06 left no gap in two magnets that are measured to have one of about 1 eV or more."}, "notes": ["The calculation keeps the crystal's symmetry, so it could miss a gap that needs orbitals or charges to order, or atoms to pair.", "Spin–orbit coupling, which is left out, can open a gap in a partly filled 4d or 5d shell.", "The remaining notes are on the crystal's structure and ground state.", "Without a U, r²SCAN can turn an insulating oxide or halide with moments into a metal.", "r²SCAN can give a metal moments that are too large, or that the real one lacks, and can choose the wrong order."], "caution": "Some of these results are doubtful; see the notes after them.", "values": {"band_gap_eV": 0.0, "sizes_of_the_largest_moments_within_atomic_spheres_μB": {"Pd": 0.71}}, "structure": {"cell": {"a": 5.794, "c": 13.262}, "sites": [["La", "6a", 0, 0, 0.25], ["Pd", "6b", 0, 0, 0], ["O", "18e", 0.4116, 0, 0.25]], "relaxed_in": "r²SCAN", "starting_structure": "a calculated one from the Alexandria database"}, "ground_state": {"method": "r²SCAN", "program": "dft", "energy_above_hull_meV_per_atom": 62, "band_gap_eV": 0.0, "magnetic_order": "ferromagnetic", "kind_of_order_is_decided_in_this_method": false}, "notes_on_the_results": {"notes": ["It isn't counted as a half-metal in HSE06: the minority spin has a gap of 2.26 eV, but the Fermi level lies at or beyond its upper edge.", "HSE06's state is the lower of two that were found with the d or f orbitals filled differently, by 8 meV per atom.", "HSE06's run for the gap ends with other moments than the ground state's: the net moment per formula unit goes from 0.27 to 1.00 μB.", "The remaining notes are on the crystal's structure and ground state.", "Another structure of this formula, a measured one (COD 4123966) in space group Pnma, lies 20 meV per atom below the crystal.", "The magnetic order is undecided, since the lowest states are too close to rank with confidence."]}, "run_times": {"this_property": ["HSE06 single point with band energies, 2 runs (10 atoms, 5×5×5 k-mesh, bands at 8 k-points, spin-polarised): 46 to 56 s each on 16 vCPUs.", "PBEsol+U single point, 6 runs (10 atoms, 3×3×3 k-mesh, spin-polarised): 5 to 10 s each on 4 vCPUs, summing to 47 s.", "PBEsol+U search for the lowest filling of the orbitals (10 atoms, 3×3×3 k-mesh, spin-polarised, light settings): 10 s on 4 vCPUs (AMD EPYC).", "Together these used 31 vCPU-minutes."]}}